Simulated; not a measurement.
{"formula": "LiC5H3O2N4·2H2O", "space_group": "P1", "property": "electric field gradients and quadrupole couplings", "method": {"name": "r²SCAN+rVV10", "program": "dft", "known_error": "In our tests on 74 crystals, 83 quadrupole couplings of various elements lay typically 10% from the measured ones, and within 25% four times in five, though small ones can be far off."}, "notes": ["The gradients are for atoms at rest. Vzz is the tensor's principal value of largest size. A coupling is the size of eQVzz/h, for the isotope's tabulated quadrupole moment Q (Stone, IAEA, INDC(NDS)-0833, 2021). A site's number counts its element's sites in the structure's order.", "Our tests had no ²H, and no ¹⁴N in a molecule. Where water or a CH₃, NH₃ or NH₄ group turns, a measured coupling is an average, and can be far smaller.", "The remaining notes are on the crystal's structure and ground state.", "The gap in r²SCAN+rVV10 is typically 20 to 30% too narrow, by our tests."], "caution": "Some of these results are doubtful; see the notes after them.", "values": {"sites": {"Li": {"Vzz_1e21_V_per_m2": 0.101, "asymmetry": 0.4, "isotope": "7Li", "quadrupole_coupling_size_MHz": 0.098, "highest_NQR_line_MHz": 0.05}, "C1": {"Vzz_1e21_V_per_m2": -2.22, "asymmetry": 0.5}, "C2": {"Vzz_1e21_V_per_m2": -2.36, "asymmetry": 0.18}, "C3": {"Vzz_1e21_V_per_m2": 2.75, "asymmetry": 0.96}, "C4": {"Vzz_1e21_V_per_m2": 2.09, "asymmetry": 0.91}, "C5": {"Vzz_1e21_V_per_m2": 1.28, "asymmetry": 0.39}, "O1": {"Vzz_1e21_V_per_m2": -12.1, "asymmetry": 0.93, "isotope": "17O", "quadrupole_coupling_size_MHz": 7.5, "highest_NQR_line_MHz": 2.01}, "O2": {"Vzz_1e21_V_per_m2": -11.6, "asymmetry": 0.97, "isotope": "17O", "quadrupole_coupling_size_MHz": 7.21, "highest_NQR_line_MHz": 1.92}, "O3": {"Vzz_1e21_V_per_m2": -12.0, "asymmetry": 0.85, "isotope": "17O", "quadrupole_coupling_size_MHz": 7.45, "highest_NQR_line_MHz": 2.02}, "O4": {"Vzz_1e21_V_per_m2": 12.4, "asymmetry": 0.87, "isotope": "17O", "quadrupole_coupling_size_MHz": 7.7, "highest_NQR_line_MHz": 2.08}, "N1": {"Vzz_1e21_V_per_m2": -7.02, "asymmetry": 0.3, "Vzz_axis": "at 49° to its shortest bond (to C)", "isotope": "14N", "quadrupole_coupling_size_MHz": 3.47, "highest_NQR_line_MHz": 2.86}, "N2": {"Vzz_1e21_V_per_m2": 5.76, "asymmetry": 0.81, "Vzz_axis": "at 32° to its shortest bond (to C)", "isotope": "14N", "quadrupole_coupling_size_MHz": 2.85, "highest_NQR_line_MHz": 2.71}, "N3": {"Vzz_1e21_V_per_m2": -4.73, "asymmetry": 0.52, "Vzz_axis": "at 90° to the line to its nearest atom, an H", "isotope": "14N", "quadrupole_coupling_size_MHz": 2.34, "highest_NQR_line_MHz": 2.05}, "N4": {"Vzz_1e21_V_per_m2": -5.9, "asymmetry": 0.42, "Vzz_axis": "at 88° to the line to its nearest atom, an H", "isotope": "14N", "quadrupole_coupling_size_MHz": 2.92, "highest_NQR_line_MHz": 2.49}, "H1": {"Vzz_1e21_V_per_m2": 2.96, "asymmetry": 0.11, "isotope": "2H", "quadrupole_coupling_size_MHz": 0.204, "highest_NQR_line_MHz": 0.159}, "H2": {"Vzz_1e21_V_per_m2": 2.87, "asymmetry": 0.1, "isotope": "2H", "quadrupole_coupling_size_MHz": 0.198, "highest_NQR_line_MHz": 0.154}, "H3": {"Vzz_1e21_V_per_m2": 2.76, "asymmetry": 0.17, "isotope": "2H", "quadrupole_coupling_size_MHz": 0.191, "highest_NQR_line_MHz": 0.151}, "H4": {"Vzz_1e21_V_per_m2": 3.44, "asymmetry": 0.1, "isotope": "2H", "quadrupole_coupling_size_MHz": 0.238, "highest_NQR_line_MHz": 0.184}, "H5": {"Vzz_1e21_V_per_m2": 2.77, "asymmetry": 0.19, "isotope": "2H", "quadrupole_coupling_size_MHz": 0.192, "highest_NQR_line_MHz": 0.153}, "H6": {"Vzz_1e21_V_per_m2": 3.06, "asymmetry": 0.12, "isotope": "2H", "quadrupole_coupling_size_MHz": 0.211, "highest_NQR_line_MHz": 0.165}, "H7": {"Vzz_1e21_V_per_m2": 3.08, "asymmetry": 0.13, "isotope": "2H", "quadrupole_coupling_size_MHz": 0.213, "highest_NQR_line_MHz": 0.166}}}, "structure": {"cell": {"a": 4.434, "b": 5.44, "c": 8.351, "alpha": 105.48, "beta": 103.2, "gamma": 94.7}, "sites": [["Li", "1a", -0.0038, 0.0018, 0.0005], ["C", "1a", 0.1162, 0.6483, 0.5011], ["C", "1a", 0.2314, 0.6192, 0.7643], ["C", "1a", 0.7942, 0.9838, 0.5326], ["C", "1a", 0.93, 0.7681, 0.264], ["C", "1a", 0.9769, 0.822, 0.6062], ["O", "1a", 0.3772, 0.2153, 0.166], ["O", "1a", 0.6456, 0.1468, 0.6044], ["O", "1a", 0.7402, 0.2554, 0.9455], ["O", "1a", 0.8858, 0.7556, 0.1067], ["N", "1a", 0.0528, 0.8007, 0.7713], ["N", "1a", 0.1019, 0.6138, 0.3342], ["N", "1a", 0.2767, 0.5209, 0.6047], ["N", "1a", 0.7877, 0.9469, 0.3617], ["H", "1a", 0.3025, 0.3752, 0.2219], ["H", "1a", 0.3364, 0.5517, 0.8715], ["H", "1a", 0.4111, 0.3791, 0.5733], ["H", "1a", 0.4986, 0.2528, 0.0886], ["H", "1a", 0.6471, 0.0503, 0.2973], ["H", "1a", 0.6917, 0.2129, 0.8187], ["H", "1a", 0.8249, 0.4414, 0.993]], "relaxed_in": "r²SCAN+rVV10", "starting_structure": "a measured one from the Crystallography Open Database"}, "ground_state": {"method": "r²SCAN+rVV10", "program": "dft", "energy_above_hull_meV_per_atom": 81, "magnetic_order": "none"}, "notes_on_the_results": {"notes": ["By Löwdin's projections, N1's p orbital along the axis of Vzz holds 1.57 electrons, and the two across it 1.20 each on average; N2's p orbital along the axis of Vzz holds 1.12 electrons, and the two across it 1.45 each on average; N4's p orbital along the axis of Vzz holds 1.55 electrons, and the two across it 1.25 each on average. These counts move charge from anions to cations, so they compare only between sites with like neighbours, and to about 0.03 electron. In our tests such counts followed large changes of a gradient, but not always those of about 10%.", "Where the asymmetry is near 1, Vzz's sign and axis say little.", "The remaining notes are on the crystal's structure and ground state.", "Its volume ends 5% smaller than in the measured structure from which it began. The calculation leaves out thermal and zero-point expansion."]}, "run_times": {"this_property": ["r²SCAN+rVV10 single point with electric field gradients (21 atoms, 216 k-points): 14 s on 16 vCPUs (AMD EPYC).", "r²SCAN+rVV10 single point (21 atoms, 216 k-points): 20 s on 16 vCPUs (AMD EPYC).", "Together these used 9.1 vCPU-minutes."]}}